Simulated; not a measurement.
{"formula": "Sc5CoNi4", "space_group": "P4/mmm", "property": "orbital make-up of the electronic states", "method": {"name": "r²SCAN, with Löwdin's projections of the states", "program": "our DFT code", "known_error": "In our tests on 61 crystals, our DFT code and VASP agreed within 0.05 eV on a centre and 1 point on a share nine times in ten, but another choice of orbitals often changes a share by 10 to 60% of itself, and typically moves a centre by 0.1 eV, or by 0.3 for an early metal's d and 0.7 for a metal's p."}, "notes": ["Our DFT code projects the states on free atoms' orbitals, made orthogonal by Löwdin's method, and our own script averages over energy, so counts and shares are approximate.", "A shell's centre is the mean energy of the middle 80% of its filled states, over all its element's atoms, and its marks are the means around their 10% and 90% points. Its count includes its share of the bonds, so a formally empty shell has one too.", "Energies are from the Fermi level, and states are counted down to −12 eV, or −17 for Sc 3d. A shell may have gaps between its marks, so its centre is a mean and needn't be a level. Weight in a distant band can pull a mark far out, and the centre too.", "Densities of states are of both spins, and are converged to about 5%, except beside narrow peaks and in dips. Those at the Fermi level are averaged over about 0.1 eV, so beside a steep edge they take in its tail.", "The rest of the states lies in shells that aren't named, such as most elements' outer s, or in no orbital, as between the atoms. Most metals' empty p shells aren't projected on, so their neighbours' counts and shares take in part of that weight.", "The d shell of Sc is wide enough to take in part of the neighbours' states, so its weight in the filled states and at the Fermi level can be too high.", "The remaining notes are on the crystal's structure and ground state.", "r²SCAN puts the magnetic metals Cr, Fe and Co too low in energy beside many of their compounds, so one that has been made can seem unstable, most of all where that element is among its competing phases.", "r²SCAN can give a metal moments that are too large, or that the real one lacks, and can choose the wrong order."], "values": {"filled_shells": {"Sc 3d": {"electrons_per_atom": 2.0, "centre_eV": -2.14, "lower_mark_eV": -3.7, "upper_mark_eV": -0.5}, "Co 3d": {"electrons_per_atom": 7.9, "centre_eV": -1.94, "lower_mark_eV": -3.1, "upper_mark_eV": -1.0}, "Ni 3d": {"electrons_per_atom": 8.9, "centre_eV": -2.12, "lower_mark_eV": -2.9, "upper_mark_eV": -1.3}}, "states_at_the_fermi_level_per_eV_per_atom": 0.62, "mean_states_per_eV_per_atom_in_ranges_from_the_fermi_level": {"−1.5 to 0 eV": 0.77, "−0.3 to 0 eV": 0.55, "0 to 0.3 eV": 0.62, "0 to 1.5 eV": 0.92}, "shares_at_the_fermi_level_percent": {"Sc 3d": 39, "Ni 3d": 31, "Co 3d": 4, "the rest": 25}, "states_at_the_fermi_level_per_eV_per_atom_of_its_element": {"Sc 3d": 0.49, "Co 3d": 0.27, "Ni 3d": 0.48}}, "structure": {"cell": {"a": 3.153, "c": 15.677}, "sites": [["Sc", "1a", 0, 0, 0], ["Sc", "2g", 0, 0, 0.2002], ["Sc", "2g", 0, 0, 0.4012], ["Co", "1d", 0.5, 0.5, 0.5], ["Ni", "2h", 0.5, 0.5, 0.1006], ["Ni", "2h", 0.5, 0.5, 0.2991]], "relaxed_in": "r²SCAN", "starting_structure": "a calculated one from the Alexandria database"}, "ground_state": {"method": "r²SCAN", "program": "our DFT code", "energy_above_hull_meV_per_atom": 5, "magnetic_order": "antiferromagnetic"}, "notes_on_the_results": {"notes": ["Within 1.5 eV of the Fermi level the density of states, per eV and atom and averaged over about 0.1 eV, is highest (1.66) at +1.30 eV. Within 1.5 eV of the Fermi level it is lowest (0.49) at −0.25 eV."]}, "run_times": {"this_property": ["Our DFT code, r²SCAN single point with density of states (20 atoms, 363 k-points, 1,323-point k-mesh for the density of states, spin-polarised): 85 s on 16 vCPUs (AMD EPYC)."]}}